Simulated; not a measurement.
{"material": "amorphous Si₂Ta₂O₉ on InGaP₂", "family": "amorphous insulators on silicon, germanium and other cubic channels", "design": {"channel": "InGaP2", "host": "Ta", "guest": "Si", "share": 0.5, "nitrogen": 0}, "what": "one periodic stack of amorphous Si₂Ta₂O₉ and InGaP₂(001), with two interfaces", "formula": "Ga24In24Ta20O102P40Si20", "method": "A stack is periodic, with two abrupt interfaces on InGaP₂(001), and has no native oxide, interlayer, hydrogen or fixed charge. Both of the channel's faces end in Ga and In. The insulator has just enough extra anions to take the electrons of the faces' cut bonds. The channel is an unstrained, ordered cell of eight atoms, and not a random alloy. The insulator was melted and quenched between the faces by the learned potential PET-MAD, with every mass set to 25 u, under restraints that keep the channel whole, its back bonds free of anions, the anions apart and the film unpolarised. Then r²SCAN relaxed it for up to about eight steps at one k-point, with the channel's inner planes held, and lined up the two sides by the potentials at their atoms. The insulator's edges are medians over 6 cells of the glass alone, which PET-MAD quenched and r²SCAN relaxed. They are from PBE0 with 1/ε∞ of exact exchange, in one snapshot of PET-MAD's zero-point and 300 K vibrations. The channel's edges are HSE06's at r²SCAN's lattice, with the valence edge raised as spin–orbit coupling raises r²SCAN's. The code is our DFT code, but for the channel's lattice and spin–orbit shift and the glass's ε∞, which are VASP's.", "check_against_measurements": {"summary": "This method failed its check, against internal photoemission from one group on 12 channels and photoemission from seven groups on silicon. Between channels, a change in the insulator's conduction edge over the channel's valence edge was 0.68 eV off (root mean square), where 0.5 was allowed and predicting no change gives 0.70. A change of insulator was 0.69 eV off for electrons, against 0.64, and 0.87 for holes, against 0.92. Without silica, both were about twice as far off as predicting no change. Against internal photoemission, the conduction edges of insulators other than silica lay 0.5 eV too low on silicon, on average, and 0.5 eV too high on germanium. Barriers for holes were 0.7 eV too high on average, and Al₂O₃'s and HfO₂'s on silicon 0.9 to 2.3 eV too high. Nine of the alloy channels weren't compared, SiGe among them. The channel's gap, which the barrier for electrons subtracts, is unchecked, as are the density, the permittivity and the bonds.", "properties": {}}, "caveats": ["The potential feels no long-range field, and it sets where the ions near the interface end up, and so the interface's dipole. Melting eight pairs again in r²SCAN moved their mean barriers by up to 0.7 eV, and the standard errors leave that out.", "A stack has a gap if r²SCAN gives it over 0.3 eV at its one k-point. The others are averaged in, and the mean is unsound if they are the majority.", "By our own rule, a cell is partly crystallised if its cations' strongest Bragg peak is over half a perfect crystal's. Glassy ones have 0.15 to 0.4 of it, and some lie between.", "The hybrid's gaps of these glasses can miss those of real films by about 2 eV either way. Silica's is 9.9 eV against a measured 8.9 (Afanas'ev and Stesmans, 2000)."], "this_stack": {"electron_barrier_ev": 2.033, "hole_barrier_ev": 2.982, "r2scan_gap_at_one_k_point_ev": 1.712}, "mean_of_all_stacks": {"electron_barrier_ev": 1.655, "hole_barrier_ev": 3.36, "percent_with_a_gap": 100.0}, "partly_crystallised": false, "strongest_bragg_peak_of_the_cations": 0.207, "mean_atom_of_the_channel_faces": {"bonds_to_insulator_anions": 2.25, "bonds_to_insulator_cations": 0.0, "bonds_along_the_face": 0.0, "share_with_under_four_bonds": 0.125}, "largest_force_left_ev_angstrom": 0.122, "quench_ps": 13.8, "structure_from_learned_potential": {"lattice_angstrom": [[11.355, 0.0, 0.0], [0.0, 11.355, 0.0], [0.0, 0.0, 33.964]], "sites_fractional": [["Ga", 0.9756, 0.0061, 0.4113], ["In", 0.197, 0.1972, 0.419], ["Ga", 0.9733, 0.492, 0.4189], ["In", 0.2664, 0.7418, 0.4234], ["Ga", 0.4934, 0.9983, 0.3986], ["In", 0.7639, 0.2808, 0.4152], ["Ga", 0.5297, 0.5603, 0.4382], ["In", 0.7687, 0.7466, 0.4169], ["P", 0.1095, 0.3712, 0.3806], ["P", 0.3672, 0.131, 0.3729], ["P", 0.1077, 0.8643, 0.3798], ["P", 0.3931, 0.6186, 0.3799], ["P", 0.602, 0.3872, 0.3811], ["P", 0.8771, 0.1397, 0.3708], ["P", 0.6176, 0.8605, 0.3717], ["P", 0.8883, 0.6224, 0.3729], ["Ga", 0.0017, 0.255, 0.333], ["In", 0.2379, 0.9884, 0.3339], ["Ga", 0.0039, 0.7497, 0.3335], ["In", 0.2491, 0.4964, 0.3374], ["Ga", 0.5035, 0.2575, 0.3353], ["In", 0.7491, 0.0006, 0.3328], ["Ga", 0.494, 0.7427, 0.3329], ["In", 0.7419, 0.4941, 0.3351], ["P", 0.1144, 0.125, 0.2925], ["P", 0.3856, 0.375, 0.2925], ["P", 0.1144, 0.625, 0.2925], ["P", 0.3856, 0.875, 0.2925], ["P", 0.6144, 0.125, 0.2925], ["P", 0.8856, 0.375, 0.2925], ["P", 0.6144, 0.625, 0.2925], ["P", 0.8856, 0.875, 0.2925], ["Ga", 0.0, 0.0, 0.2507], ["In", 0.25, 0.25, 0.2507], ["Ga", 0.0, 0.5, 0.2507], ["In", 0.25, 0.75, 0.2507], ["Ga", 0.5, 0.0, 0.2507], ["In", 0.75, 0.25, 0.2507], ["Ga", 0.5, 0.5, 0.2507], ["In", 0.75, 0.75, 0.2507], ["P", 0.1144, 0.375, 0.209], ["P", 0.3856, 0.125, 0.209], ["P", 0.1144, 0.875, 0.209], ["P", 0.3856, 0.625, 0.209], ["P", 0.6144, 0.375, 0.209], ["P", 0.8856, 0.125, 0.209], ["P", 0.6144, 0.875, 0.209], ["P", 0.8856, 0.625, 0.209], ["Ga", 0.0, 0.25, 0.1672], ["In", 0.25, 0.0, 0.1672], ["Ga", 0.0, 0.75, 0.1672], ["In", 0.25, 0.5, 0.1672], ["Ga", 0.5, 0.25, 0.1672], ["In", 0.75, 0.0, 0.1672], ["Ga", 0.5, 0.75, 0.1672], ["In", 0.75, 0.5, 0.1672], ["P", 0.1144, 0.125, 0.1254], ["P", 0.3856, 0.375, 0.1254], ["P", 0.1144, 0.625, 0.1254], ["P", 0.3856, 0.875, 0.1254], ["P", 0.6144, 0.125, 0.1254], ["P", 0.8856, 0.375, 0.1254], ["P", 0.6144, 0.625, 0.1254], ["P", 0.8856, 0.875, 0.1254], ["Ga", 0.0105, 0.9954, 0.0821], ["In", 0.2488, 0.2458, 0.0811], ["Ga", 0.993, 0.5044, 0.0845], ["In", 0.2413, 0.7607, 0.0837], ["Ga", 0.5027, 0.9976, 0.0843], ["In", 0.7605, 0.2431, 0.083], ["Ga", 0.5011, 0.4969, 0.0872], ["In", 0.7566, 0.7469, 0.0839], ["P", 0.0967, 0.3726, 0.045], ["P", 0.3808, 0.1018, 0.0378], ["P", 0.1304, 0.8892, 0.0362], ["P", 0.3848, 0.622, 0.0487], ["P", 0.6214, 0.3852, 0.0454], ["P", 0.9058, 0.1262, 0.0403], ["P", 0.6347, 0.8877, 0.0433], ["P", 0.8777, 0.6209, 0.0387], ["Ga", 0.9713, 0.2811, 0.9886], ["In", 0.3298, 0.9553, 0.9753], ["Ga", 0.005, 0.7542, 0.0037], ["In", 0.2207, 0.5197, 0.0136], ["Ga", 0.534, 0.2209, 0.0195], ["In", 0.7779, 0.0088, 0.9953], ["Ga", 0.5222, 0.7387, 0.017], ["In", 0.734, 0.503, 0.9909], ["O", 0.5287, 0.2402, 0.7491], ["Si", 0.4613, 0.5673, 0.7634], ["O", 0.3154, 0.0445, 0.6403], ["O", 0.6618, 0.3753, 0.7908], ["Si", 0.1078, 0.0125, 0.5516], ["O", 0.9076, 0.8313, 0.9666], ["Si", 0.7558, 0.6348, 0.8866], ["O", 0.3846, 0.4951, 0.6449], ["O", 0.0372, 0.5718, 0.7863], ["Ta", 0.1995, 0.2682, 0.5157], ["O", 0.9125, 0.4323, 0.9689], ["Ta", 0.675, 0.2841, 0.6693], ["O", 0.5308, 0.9981, 0.4497], ["O", 0.4829, 0.4612, 0.5694], ["O", 0.8167, 0.9434, 0.4294], ["O", 0.4376, 0.686, 0.4619], ["Si", 0.0161, 0.4246, 0.5974], ["O", 0.8995, 0.847, 0.6407], ["O", 0.447, 0.8055, 0.9738], ["Ta", 0.997, 0.4175, 0.7803], ["O", 0.2646, 0.4879, 0.9544], ["Si", 0.9788, 0.2668, 0.8613], ["O", 0.9725, 0.8935, 0.8925], ["O", 0.7634, 0.0046, 0.5121], ["O", 0.2787, 0.5921, 0.5878], ["Si", 0.287, 0.7743, 0.7791], ["Si", 0.2429, 0.8227, 0.5175], ["Ta", 0.9346, 0.4496, 0.5042], ["O", 0.0547, 0.173, 0.8848], ["Ta", 0.7913, 0.2553, 0.7983], ["O", 0.9968, 0.5601, 0.468], ["O", 0.4788, 0.0305, 0.9407], ["O", 0.0557, 0.3306, 0.8259], ["Ta", 0.0022, 0.7417, 0.7617], ["O", 0.211, 0.9608, 0.5238], ["Si", 0.7166, 0.2377, 0.9504], ["O", 0.1769, 0.989, 0.8682], ["O", 0.0996, 0.7006, 0.626], ["O", 0.8451, 0.7576, 0.4754], ["O", 0.6984, 0.1258, 0.7825], ["O", 0.131, 0.9914, 0.5973], ["Si", 0.9413, 0.4592, 0.9226], ["O", 0.1704, 0.7524, 0.551], ["O", 0.8645, 0.1965, 0.8431], ["O", 0.7586, 0.9612, 0.9332], ["O", 0.5422, 0.0095, 0.7387], ["O", 0.6041, 0.6448, 0.9791], ["Ta", 0.7407, 0.7141, 0.5118], ["O", 0.2798, 0.2207, 0.472], ["O", 0.8579, 0.567, 0.9109], ["O", 0.8746, 0.2953, 0.5216], ["Ta", 0.3723, 0.1811, 0.6677], ["Si", 0.4001, 0.0124, 0.7502], ["O", 0.5717, 0.408, 0.6805], ["O", 0.5535, 0.0364, 0.8541], ["O", 0.2307, 0.8192, 0.9455], ["O", 0.3816, 0.667, 0.7833], ["O", 0.6674, 0.3233, 0.5442], ["Ta", 0.3243, 0.4307, 0.5962], ["Si", 0.2234, 0.9419, 0.6301], ["O", 0.7924, 0.8208, 0.5529], ["Ta", 0.5933, 0.4656, 0.5299], ["O", 0.854, 0.4256, 0.8134], ["Ta", 0.803, 0.2413, 0.5692], ["O", 0.8358, 0.6945, 0.7726], ["O", 0.5271, 0.449, 0.4807], ["O", 0.2879, 0.8241, 0.6126], ["O", 0.2447, 0.3085, 0.9019], ["Si", 0.431, 0.445, 0.6858], ["O", 0.8126, 0.3738, 0.6796], ["O", 0.8528, 0.2006, 0.9595], ["O", 0.1999, 0.7813, 0.4749], ["O", 0.1133, 0.6472, 0.9798], ["O", 0.3873, 0.8122, 0.5231], ["O", 0.7065, 0.2623, 0.6163], ["O", 0.3512, 0.88, 0.7552], ["O", 0.9105, 0.2588, 0.7638], ["O", 0.1107, 0.2953, 0.9618], ["O", 0.1532, 0.3961, 0.5977], ["O", 0.1424, 0.9053, 0.6673], ["O", 0.3562, 0.1326, 0.8685], ["O", 0.6147, 0.8294, 0.4929], ["O", 0.5028, 0.25, 0.826], ["Si", 0.451, 0.1191, 0.8342], ["O", 0.0557, 0.4037, 0.7248], ["Si", 0.8652, 0.8621, 0.9216], ["O", 0.5692, 0.6507, 0.5276], ["O", 0.6804, 0.3731, 0.9517], ["Ta", 0.5985, 0.013, 0.9071], ["O", 0.0732, 0.0884, 0.442], ["O", 0.1705, 0.7364, 0.7547], ["O", 0.4409, 0.4396, 0.7847], ["O", 0.9804, 0.9569, 0.5401], ["O", 0.9163, 0.3541, 0.8924], ["O", 0.1131, 0.1536, 0.5435], ["O", 0.8513, 0.484, 0.7448], ["Si", 0.8418, 0.9577, 0.549], ["O", 0.9781, 0.8493, 0.723], ["Ta", 0.519, 0.706, 0.9306], ["O", 0.668, 0.1678, 0.9117], ["O", 0.6262, 0.6042, 0.9038], ["Ta", 0.2073, 0.6688, 0.9311], ["O", 0.6709, 0.6295, 0.4505], ["O", 0.3937, 0.0673, 0.7948], ["O", 0.7078, 0.1579, 0.4551], ["O", 0.2403, 0.8091, 0.8229], ["Ta", 0.2144, 0.1366, 0.8967], ["O", 0.0863, 0.3707, 0.4976], ["O", 0.1242, 0.7054, 0.8854], ["Si", 0.5253, 0.3269, 0.787], ["O", 0.7668, 0.5421, 0.5214], ["O", 0.7471, 0.6094, 0.8405], ["O", 0.5313, 0.176, 0.6636], ["O", 0.9308, 0.3064, 0.5968], ["O", 0.8701, 0.3927, 0.4474], ["O", 0.6478, 0.1605, 0.9868], ["O", 0.3429, 0.2792, 0.6221], ["Ta", 0.1042, 0.8499, 0.8554], ["Ta", 0.017, 0.7917, 0.667], ["Si", 0.6186, 0.1278, 0.7422], ["Ta", 0.6944, 0.0023, 0.4631], ["O", 0.3379, 0.0925, 0.7174], ["O", 0.9789, 0.4945, 0.5568], ["O", 0.3716, 0.6517, 0.9141], ["O", 0.2299, 0.0775, 0.9457], ["O", 0.7107, 0.1655, 0.7081], ["O", 0.3577, 0.3285, 0.6979], ["O", 0.0828, 0.4878, 0.9165], ["O", 0.3104, 0.3477, 0.5434], ["O", 0.9839, 0.4846, 0.6395], ["O", 0.5623, 0.8395, 0.9039], ["O", 0.4286, 0.5508, 0.7178], ["O", 0.6023, 0.5978, 0.7685], ["O", 0.7866, 0.769, 0.8971], ["O", 0.0097, 0.8335, 0.8095], ["Si", 0.4934, 0.7481, 0.5007], ["Ta", 0.9427, 0.4771, 0.6936], ["Si", 0.1791, 0.3874, 0.934], ["O", 0.9763, 0.6397, 0.7016], ["Ta", 0.755, 0.5606, 0.787], ["Si", 0.2091, 0.7133, 0.5957], ["O", 0.8169, 0.0748, 0.5767]]}, "structure_after_r2scan": {"lattice_angstrom": [[11.355, 0.0, 0.0], [0.0, 11.355, 0.0], [0.0, 0.0, 33.964]], "sites_fractional": [["Ga", 0.9753, 0.0051, 0.4104], ["In", 0.1943, 0.1984, 0.4226], ["Ga", 0.9705, 0.4934, 0.4182], ["In", 0.2631, 0.7454, 0.421], ["Ga", 0.493, 0.9983, 0.3988], ["In", 0.763, 0.2784, 0.4153], ["Ga", 0.5246, 0.5662, 0.4368], ["In", 0.7666, 0.7477, 0.4171], ["P", 0.1084, 0.37, 0.3816], ["P", 0.3658, 0.134, 0.3749], ["P", 0.1061, 0.8639, 0.3788], ["P", 0.391, 0.6189, 0.379], ["P", 0.5996, 0.3843, 0.3815], ["P", 0.8764, 0.1395, 0.3704], ["P", 0.6148, 0.859, 0.3712], ["P", 0.8861, 0.6243, 0.3725], ["Ga", 0.0024, 0.2553, 0.3332], ["In", 0.24, 0.9909, 0.3346], ["Ga", 0.0026, 0.7489, 0.3329], ["In", 0.2472, 0.4937, 0.3374], ["Ga", 0.5028, 0.2562, 0.3355], ["In", 0.7476, 0.9993, 0.3329], ["Ga", 0.4926, 0.7421, 0.3323], ["In", 0.74, 0.4922, 0.3357], ["P", 0.1144, 0.125, 0.2925], ["P", 0.3856, 0.375, 0.2925], ["P", 0.1144, 0.625, 0.2925], ["P", 0.3856, 0.875, 0.2925], ["P", 0.6144, 0.125, 0.2925], ["P", 0.8856, 0.375, 0.2925], ["P", 0.6144, 0.625, 0.2925], ["P", 0.8856, 0.875, 0.2925], ["Ga", 0.0, 0.0, 0.2507], ["In", 0.25, 0.25, 0.2507], ["Ga", 0.0, 0.5, 0.2507], ["In", 0.25, 0.75, 0.2507], ["Ga", 0.5, 0.0, 0.2507], ["In", 0.75, 0.25, 0.2507], ["Ga", 0.5, 0.5, 0.2507], ["In", 0.75, 0.75, 0.2507], ["P", 0.1144, 0.375, 0.209], ["P", 0.3856, 0.125, 0.209], ["P", 0.1144, 0.875, 0.209], ["P", 0.3856, 0.625, 0.209], ["P", 0.6144, 0.375, 0.209], ["P", 0.8856, 0.125, 0.209], ["P", 0.6144, 0.875, 0.209], ["P", 0.8856, 0.625, 0.209], ["Ga", 0.0, 0.25, 0.1672], ["In", 0.25, 0.0, 0.1672], ["Ga", 0.0, 0.75, 0.1672], ["In", 0.25, 0.5, 0.1672], ["Ga", 0.5, 0.25, 0.1672], ["In", 0.75, 0.0, 0.1672], ["Ga", 0.5, 0.75, 0.1672], ["In", 0.75, 0.5, 0.1672], ["P", 0.1144, 0.125, 0.1254], ["P", 0.3856, 0.375, 0.1254], ["P", 0.1144, 0.625, 0.1254], ["P", 0.3856, 0.875, 0.1254], ["P", 0.6144, 0.125, 0.1254], ["P", 0.8856, 0.375, 0.1254], ["P", 0.6144, 0.625, 0.1254], ["P", 0.8856, 0.875, 0.1254], ["Ga", 0.0074, 0.9955, 0.0823], ["In", 0.2491, 0.2444, 0.0807], ["Ga", 0.9932, 0.5041, 0.0839], ["In", 0.2396, 0.7627, 0.0835], ["Ga", 0.5033, 0.9987, 0.0845], ["In", 0.7611, 0.2415, 0.0829], ["Ga", 0.5018, 0.4969, 0.087], ["In", 0.7582, 0.7459, 0.0841], ["P", 0.098, 0.3742, 0.0426], ["P", 0.3875, 0.1063, 0.0369], ["P", 0.1304, 0.8942, 0.0362], ["P", 0.3867, 0.6251, 0.0488], ["P", 0.6259, 0.3898, 0.0451], ["P", 0.9093, 0.1289, 0.0405], ["P", 0.6368, 0.8897, 0.0441], ["P", 0.882, 0.6235, 0.038], ["Ga", 0.9831, 0.3057, 0.9852], ["In", 0.3421, 0.9675, 0.9746], ["Ga", 0.0105, 0.7569, 0.0029], ["In", 0.2249, 0.525, 0.0124], ["Ga", 0.5404, 0.2275, 0.0177], ["In", 0.7766, 0.0115, 0.9973], ["Ga", 0.5244, 0.7424, 0.0173], ["In", 0.7392, 0.5111, 0.99], ["O", 0.5335, 0.2496, 0.7478], ["Si", 0.4631, 0.5753, 0.7611], ["O", 0.3226, 0.0351, 0.6434], ["O", 0.6678, 0.3873, 0.788], ["Si", 0.1095, 0.0122, 0.5527], ["O", 0.9139, 0.8199, 0.9633], ["Si", 0.7645, 0.6494, 0.8828], ["O", 0.3858, 0.4934, 0.6427], ["O", 0.0394, 0.592, 0.7842], ["Ta", 0.1954, 0.2789, 0.5229], ["O", 0.9233, 0.4556, 0.9639], ["Ta", 0.6718, 0.2911, 0.6665], ["O", 0.5336, 0.9981, 0.4493], ["O", 0.4828, 0.4735, 0.571], ["O", 0.8145, 0.9431, 0.4278], ["O", 0.439, 0.6981, 0.4595], ["Si", 0.0168, 0.4081, 0.5923], ["O", 0.8965, 0.8737, 0.6367], ["O", 0.4572, 0.8147, 0.9734], ["Ta", 0.0032, 0.4354, 0.7757], ["O", 0.2769, 0.4997, 0.9535], ["Si", 0.9934, 0.2814, 0.8572], ["O", 0.9842, 0.9099, 0.8933], ["O", 0.7816, 0.9983, 0.5096], ["O", 0.255, 0.579, 0.5894], ["Si", 0.2917, 0.7847, 0.7789], ["Si", 0.2424, 0.8238, 0.5158], ["Ta", 0.9305, 0.4492, 0.5033], ["O", 0.0738, 0.1872, 0.8789], ["Ta", 0.8011, 0.2706, 0.7964], ["O", 0.9886, 0.5626, 0.4675], ["O", 0.4941, 0.0411, 0.9407], ["O", 0.0636, 0.3483, 0.821], ["Ta", 0.0063, 0.7604, 0.7664], ["O", 0.2054, 0.9598, 0.5225], ["Si", 0.729, 0.2471, 0.9506], ["O", 0.1953, 0.0004, 0.8708], ["O", 0.0831, 0.7093, 0.6214], ["O", 0.8411, 0.7565, 0.4759], ["O", 0.7081, 0.1406, 0.7802], ["O", 0.1462, 0.9922, 0.5974], ["Si", 0.9557, 0.4777, 0.9178], ["O", 0.1758, 0.7482, 0.5493], ["O", 0.8783, 0.2104, 0.8403], ["O", 0.7698, 0.9668, 0.934], ["O", 0.5477, 0.0205, 0.7382], ["O", 0.6081, 0.6506, 0.9797], ["Ta", 0.7374, 0.716, 0.5129], ["O", 0.2617, 0.2281, 0.477], ["O", 0.8771, 0.5837, 0.9019], ["O", 0.8664, 0.2946, 0.5194], ["Ta", 0.3674, 0.1831, 0.668], ["Si", 0.407, 0.0219, 0.7511], ["O", 0.5713, 0.4145, 0.6804], ["O", 0.568, 0.0471, 0.8534], ["O", 0.2405, 0.8316, 0.9464], ["O", 0.3827, 0.6738, 0.7816], ["O", 0.658, 0.3248, 0.5411], ["Ta", 0.3267, 0.4273, 0.594], ["Si", 0.2289, 0.9349, 0.6313], ["O", 0.7879, 0.82, 0.5545], ["Ta", 0.5869, 0.4692, 0.5285], ["O", 0.8595, 0.4403, 0.8106], ["Ta", 0.7931, 0.2394, 0.5662], ["O", 0.8411, 0.7069, 0.7736], ["O", 0.5167, 0.4568, 0.48], ["O", 0.2864, 0.8127, 0.6137], ["O", 0.2611, 0.3269, 0.8987], ["Si", 0.43, 0.4489, 0.6846], ["O", 0.8101, 0.3851, 0.6745], ["O", 0.8666, 0.2203, 0.9597], ["O", 0.2003, 0.7805, 0.4735], ["O", 0.124, 0.6549, 0.9793], ["O", 0.387, 0.8196, 0.5216], ["O", 0.6989, 0.2712, 0.6133], ["O", 0.3595, 0.889, 0.7556], ["O", 0.9163, 0.2751, 0.7605], ["O", 0.1205, 0.3103, 0.9563], ["O", 0.1496, 0.3719, 0.5798], ["O", 0.141, 0.8999, 0.6669], ["O", 0.3724, 0.1443, 0.8697], ["O", 0.6162, 0.8349, 0.4929], ["O", 0.5133, 0.2602, 0.8249], ["Si", 0.4641, 0.129, 0.8344], ["O", 0.0629, 0.4252, 0.7221], ["Si", 0.8746, 0.8685, 0.9203], ["O", 0.5645, 0.6556, 0.5258], ["O", 0.6866, 0.3809, 0.9515], ["Ta", 0.6124, 0.0221, 0.9067], ["O", 0.0724, 0.0829, 0.4422], ["O", 0.1726, 0.7531, 0.7549], ["O", 0.4454, 0.4479, 0.7832], ["O", 0.981, 0.9533, 0.5463], ["O", 0.9353, 0.3668, 0.8896], ["O", 0.109, 0.1522, 0.5439], ["O", 0.8585, 0.4972, 0.7421], ["Si", 0.8409, 0.9554, 0.5506], ["O", 0.9739, 0.8393, 0.721], ["Ta", 0.5291, 0.7162, 0.9308], ["O", 0.6846, 0.1754, 0.9118], ["O", 0.6438, 0.6173, 0.9057], ["Ta", 0.2187, 0.6818, 0.931], ["O", 0.6679, 0.6293, 0.449], ["O", 0.403, 0.076, 0.7958], ["O", 0.7099, 0.1575, 0.4561], ["O", 0.2472, 0.8206, 0.8228], ["Ta", 0.2295, 0.1545, 0.8967], ["O", 0.0828, 0.3791, 0.5001], ["O", 0.1351, 0.7223, 0.8855], ["Si", 0.5323, 0.337, 0.7856], ["O", 0.7576, 0.543, 0.5213], ["O", 0.7388, 0.6173, 0.8376], ["O", 0.5255, 0.1862, 0.6614], ["O", 0.9253, 0.2955, 0.5941], ["O", 0.8696, 0.3917, 0.4465], ["O", 0.6602, 0.168, 0.9868], ["O", 0.3227, 0.2794, 0.6233], ["Ta", 0.1158, 0.8678, 0.8569], ["Ta", 0.0039, 0.7996, 0.663], ["Si", 0.625, 0.1385, 0.741], ["Ta", 0.6975, 0.0013, 0.4631], ["O", 0.3394, 0.1015, 0.7193], ["O", 0.9639, 0.493, 0.5576], ["O", 0.3816, 0.6644, 0.9132], ["O", 0.2447, 0.0959, 0.9459], ["O", 0.7112, 0.1731, 0.7048], ["O", 0.3582, 0.3325, 0.6976], ["O", 0.0985, 0.5057, 0.9129], ["O", 0.3358, 0.3368, 0.5437], ["O", 0.0171, 0.4574, 0.6371], ["O", 0.5744, 0.8496, 0.9042], ["O", 0.4241, 0.5564, 0.716], ["O", 0.6043, 0.6063, 0.7643], ["O", 0.7985, 0.7852, 0.8906], ["O", 0.0165, 0.8611, 0.8106], ["Si", 0.493, 0.7557, 0.4991], ["Ta", 0.9441, 0.4799, 0.687], ["Si", 0.1927, 0.4043, 0.9306], ["O", 0.9451, 0.6404, 0.684], ["Ta", 0.757, 0.5702, 0.784], ["Si", 0.2006, 0.71, 0.5947], ["O", 0.8019, 0.0738, 0.5758]]}, "definitions": "The barrier for holes is the channel's valence edge less the insulator's, and that for electrons is the insulator's conduction edge less the channel's. By our own rule, the glass's valence edge passes over one filled level for every 20 anions, which in oxides usually puts it 0.2 to 0.7 eV under the highest, and with nitrogen can put it further. Its conduction edge passes over up to as many empty levels that are spread over fewer than ten atoms.", "run_times": ["r²SCAN and HSE06 on the channel's crystal in our DFT code (8 atoms): 85 s on 16 vCPUs (Intel Xeon).", "melt, quench and vibrations of the glass with PET-MAD, 6 runs (104 atoms): 1,718 to 2,191 s each on 4 vCPUs (AMD EPYC).", "r²SCAN relaxation of the glass in our DFT code, 6 runs (104 atoms): 182 to 539 s each on 16 vCPUs (AMD EPYC, Intel Xeon).", "levels of the glass in our DFT code, once with HSE06 and twice with dielectric-dependent PBE0, 6 runs (104 atoms): 229 to 577 s each on 16 vCPUs (AMD EPYC, Intel Xeon).", "melt and quench of the insulator on the channel with PET-MAD, 10 runs (230 atoms): 535 to 1,407 s each on 16 vCPUs (AMD EPYC, Intel Xeon).", "r²SCAN relaxation of the stack in our DFT code, 10 runs (230 atoms): 149 to 795 s each on 16 vCPUs (AMD EPYC, Intel Xeon)."]}